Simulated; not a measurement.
{"property": "core-level binding energies and their shifts (XPS)", "surface": "α-cristobalite SiO₂(101) with 4.9 single silanols per nm²", "species": "SiMe3(OH) (hydroxytrimethylsilane), adsorbed whole. No atom of it is within bonding distance of the surface. It donates 1 hydrogen bond and accepts 2 hydrogen bonds.", "structure_from": "r²SCAN+rVV10 in our DFT code relaxed it, after a search with a learned potential. It's the lowest structure found in which the adsorbate stays whole, and its reactions, which may lead lower, weren't searched for. In that functional it lies at -0.93 eV from the clean slab and the free adsorbate.", "series": ["Core levels after adsorption of trimethylsilyl compounds, Me3SiX, on α-cristobalite SiO₂(101) with 4.9 single silanols per nm², changing the group X", "Core levels after adsorption of SiMe3(OH) on hydroxylated crystalline oxides, changing the oxide", "Core levels after adsorption of SiMe3(OH) on hydroxylated SiO₂, changing its form and face", "Core levels after adsorption of SiMe3(OH) on the metals, nitrides and oxides that meet in selective deposition, changing the surface"], "slab": "The slab was cut from the bulk crystal, with two sheets of tetrahedra. Its lowest layers are held at the bulk's places, and their cut bonds are capped with H. Its top was annealed with the learned potential PET-MAD-S 1.6, and r²SCAN+rVV10 then chose among several forms. Here its cell has 65 O, 33 Si, 26 H and 3 C in all, on 1.63 nm², which makes 0.61 of the added species per nm².", "definition": "A binding energy is the energy that takes one electron out of that atom's core shell, with the other electrons relaxed and the nuclei held, as in the main line of an X-ray photoelectron spectrum (XPS). It counts from the clean face's vacuum level, with the substrate's own lines held where they are on the clean face, as spectra are aligned in practice. A measured spectrum counts from the sample's Fermi level, and so lies several eV lower, so it's the distances between the lines here, the substrate's included, that compare with one. A shift is this line less the other, so that a positive one is a higher binding energy. Its initial-state part is the change in the depth of the shell's Kohn–Sham level without a hole, and its final-state part is the rest, which is negative where the hole is better screened. Satellites, multiplets and vibrations are left out.", "method": "Plane-wave PAW DFT in VASP 6.6.1, in r²SCAN, HSE06 and PBEsol, all on that one structure, with a cutoff of 450 eV, real-space projectors, Gaussian smearing of 0.05 eV, the Γ point, and the Coulomb kernel cut off across the vacuum. The PAW files are O, Si_GW, H and C. Each energy is the difference of two self-consistent total energies, with and without the hole (ΔSCF). The hole is spherical and has no spin, and the rest of the core is frozen. The runs have no spin. The electron leaves the slab. Our own classical correction turns the thin slab, with a hole in every cell, into a thick solid with one hole. It treats the hole as a charge in a layered dielectric (after Komsa and Pasquarello, Phys. Rev. Lett. 110, 095505, 2013), whose permittivity is the slab's own answer to a field in r²SCAN. With a hole the bands' fillings are held, with few or no empty bands, so VASP's warnings of too few bands and of their order are expected. The energy is minimised until a step gains under 3 meV, or for at most 16 steps (twice, if those still gain over 30), in PBEsol from the ground state's orbitals, and then in each other functional from the last one's. That aims at the state which grows out of the ground state, though where the hole pulls an empty level down, electrons can drift into it. Charges are Bader's, from critic2, and count the hole's own. They're only a rough guide to a shift, since a hole makes its atom's basin swell, and the border between two atoms of one element moves easily. So a species' gain of Bader electrons overstates what the hole draws from the slab, most of all where its atom is bonded to the surface. A bond here is a distance within about 0.4 Å of the sum of two covalent radii.", "scale": "The calculation gives only differences, so each functional is made to match one measured line of each element, which no shift depends on: Si 2p3/2 at 107.1 eV in SiH4 gas (our estimate from the 107.3 eV that Ozaki et al., 2016 give for Si 2p, which we take for the doublet's centre); O 1s at 539.9 eV in H2O gas (as given by Ozaki et al., 2016); C 1s at 290.84 eV in CH4 gas (as given by Wang and Chong, 2025).", "known_errors": "Our lab check was on OH, water and small molecules on oxides, half of them on TiO₂. r²SCAN missed 14 measured shifts between two lines of one element in one sample by 0.30 eV on average, or 11% of their mean size (HSE06 by 0.31 eV and PBEsol by 0.29 eV), and by 1.1 at most, and had the right sign in 14 of the 14 of 0.2 eV or more. It missed 4 distances between lines of unlike elements by 0.34 eV on average, or 0.16% (HSE06 by 0.26 eV and PBEsol by 0.53 eV), and by 0.5 at most. That met our own marks. It had no case like this one, with such a species on this sort of substrate, so these values' errors may be larger. On the molecules by which we chose the PAW files, r²SCAN's shifts differed on average from those of all-electron PySCF, whose whole core relaxes, by 0.18 eV for Si (7%; 6 molecules; 0.11 eV in the final-state part alone), 0.03 eV for O (2%; 8 molecules; 0.05 eV in the final-state part alone) and 0.05 eV for C (1%; 10 molecules; 0.03 eV in the final-state part alone). In tests on a few insulators and semiconductors, a line moved by 0.03 eV on average and 0.16 at most with the holes twice as far apart, at the same coverage (21 holes, in PBEsol); by 0.03 eV on average and 0.10 at most with a thicker slab (9 holes, in PBEsol); by 0.01 eV on average and 0.08 at most with a finer k-mesh (15 holes, in PBEsol); by 0.03 eV on average and 0.13 at most with a cutoff of 600 eV and exact projectors (9 holes, in r²SCAN). Between our thin slabs of one compound, the distance of the substrate's own lines from each other varies by up to about 0.4 eV (0.7 in SrTiO₃). No shift of a surface species from a free molecule was checked against measurements, and such a one also has the error of the face's vacuum level. The lines are for this coverage, and include the field of the species in the other cells. In three PBEsol tests outside metals, a quarter of the coverage moved a line by 0.14 to 0.37 eV, or 14 to 27% of the species' change to the vacuum level. A line also depends on its structure: bonds 0.02 Å shorter moved one molecule's Hf 4f by 0.22 eV.", "substrate": {"about": "Its own lines are of a hole on one atom near the clean slab's middle, which is only 4 Å under its outermost atoms, moved by their initial-state shifts to the mean of that element's atoms there.", "binding_energy_eV": {"Si 2p3/2": {"r²SCAN": 108.64, "HSE06": 108.69, "PBEsol": 108.4}, "O 1s": {"r²SCAN": 537.97, "HSE06": 537.95, "PBEsol": 537.94}}, "electronic_permittivity_in_the_slab's_middle_in_r²SCAN": 2.2, "change_of_the_vacuum_level_from_the_clean_face's_in_r²SCAN_eV": -0.38}, "lines": [{"line": "Si 2p3/2", "atom": "Si1", "which_is": "Si in SiMe3(OH) (which has no bond to the surface), bonded to O and 3 C", "atoms_like_it_with_itself": 1, "bond_lengths_ang": {"O": [1.69], "C": [1.86, 1.86, 1.86]}, "height_over_the_clean_face's_outermost_heavy_atom_ang": 2.5, "binding_energy_eV": {"r²SCAN": 106.62, "HSE06": 106.65, "PBEsol": 106.58}, "shifts": [{"from": "the substrate's own line", "eV": {"r²SCAN": -2.02, "HSE06": -2.04, "PBEsol": -1.83}, "initial-state_part_in_r²SCAN_eV": -1.84, "final-state_part_in_r²SCAN_eV": -0.18}, {"from": "free SiMe3(OH)'s Si bonded to O and 3 C", "eV": {"r²SCAN": 0.15, "HSE06": 0.15, "PBEsol": 0.12}, "initial-state_part_in_r²SCAN_eV": 0.78, "final-state_part_in_r²SCAN_eV": -0.63}], "in_r²SCAN": {"bader_charge_without_and_with_the_hole_e": [2.89, 2.18], "species'_gain_of_bader_electrons_with_the_hole": 0.06, "correction_for_the_hole's_images_already_included_eV": 2.34}}, {"line": "O 1s", "atom": "O2", "which_is": "O in SiMe3(OH) (which has no bond to the surface), bonded to H and Si", "atoms_like_it_with_itself": 1, "bond_lengths_ang": {"H": [0.98], "Si": [1.69]}, "hydrogen_bonds": ["accepted from O, 1.77 Å from the H", "accepted from O, 1.79 Å from the H", "donated to O, 1.80 Å from the H"], "height_over_the_clean_face's_outermost_heavy_atom_ang": 1.0, "binding_energy_eV": {"r²SCAN": 538.06, "HSE06": 538.02, "PBEsol": 538.06}, "shifts": [{"from": "the substrate's own line", "eV": {"r²SCAN": 0.09, "HSE06": 0.07, "PBEsol": 0.12}, "initial-state_part_in_r²SCAN_eV": 0.02, "final-state_part_in_r²SCAN_eV": 0.07}, {"from": "free SiMe3(OH)'s O bonded to H and Si", "eV": {"r²SCAN": -0.07, "HSE06": -0.07, "PBEsol": -0.08}, "initial-state_part_in_r²SCAN_eV": 1.11, "final-state_part_in_r²SCAN_eV": -1.18}], "in_r²SCAN": {"bader_charge_without_and_with_the_hole_e": [-1.46, -0.86], "species'_gain_of_bader_electrons_with_the_hole": 0.13, "correction_for_the_hole's_images_already_included_eV": 2.22}}, {"line": "C 1s", "atom": "C3", "which_is": "C in SiMe3(OH) (which has no bond to the surface), bonded to 3 H and Si", "atoms_like_it_with_itself": 3, "bond_lengths_ang": {"H": [1.09, 1.09, 1.09], "Si": [1.86]}, "height_over_the_clean_face's_outermost_heavy_atom_ang": 3.5, "binding_energy_eV": {"r²SCAN": 289.96, "HSE06": 289.99, "PBEsol": 289.99}, "shifts": [{"from": "free SiMe3(OH)'s C bonded to 3 H and Si", "eV": {"r²SCAN": 0.1, "HSE06": 0.1, "PBEsol": 0.07}, "initial-state_part_in_r²SCAN_eV": 0.61, "final-state_part_in_r²SCAN_eV": -0.51}], "in_r²SCAN": {"bader_charge_without_and_with_the_hole_e": [-0.73, -1.4], "species'_gain_of_bader_electrons_with_the_hole": 0.04, "range_of_the_like_atoms'_initial-state_shifts_from_this_one_eV": [-0.08, 0.01], "correction_for_the_hole's_images_already_included_eV": 2.41}}], "agreement_of_the_functionals": {"shifts_whose_sign_they_agree_on": 2, "shifts_whose_sign_they_disagree_on": 0, "other_shifts_within_0.1_eV_of_zero_in_one_or_more": 3, "their_mean_span": "0.07 eV, or 14% of the shifts' mean size"}, "clean_face's_top_atoms'_binding_energies_in_r²SCAN_eV": ["O bonded to H and Si, 0.3 Å deep: 538.52", "Si bonded to 4 O, 1.4 Å deep: 108.74", "O bonded to 2 Si, 1.3 Å deep: 538.13", "Si bonded to 4 O, 1.8 Å deep: 108.64", "O bonded to 2 Si, 1.9 Å deep: 538.04", "Si bonded to 4 O, 2.3 Å deep: 108.73", "O bonded to 2 Si, 2.9 Å deep: 537.98", "Si bonded to 4 O, 2.9 Å deep: 108.63"], "structure": {"about": "In Å, with z along the outward normal. The atoms with lines are numbered, and the rest of the species and the slab's nearest atoms follow.", "cell_ang": [[12.857, 0.0, 0.0], [-2.052, 12.692, 0.0], [0.0, 0.0, 23.0]], "atoms": ["Si1 0.00 0.00 0.00", "O2 0.54 0.64 -1.46", "C3 1.48 -0.53 0.99", "C -0.93 1.40 0.79", "H -1.33 1.11 1.76", "H -1.77 1.72 0.17", "H -0.27 2.26 0.95", "H 2.04 -1.31 0.48", "H 1.18 -0.92 1.97", "H 2.16 0.31 1.17", "C -1.10 -1.45 -0.38", "H -1.49 -1.91 0.53", "H -1.96 -1.14 -0.99", "H -0.57 -2.22 -0.95", "H 1.06 0.02 -2.00", "H -0.72 1.62 -2.23", "H 1.60 2.00 -1.97", "O 2.30 -1.07 -2.74", "H 3.19 -0.86 -2.43", "O -1.36 2.12 -2.78", "O 2.28 2.62 -2.29", "O -0.70 0.11 -4.36", "O -1.87 -2.24 -3.79", "Si 2.18 -1.68 -4.26", "O 0.64 -2.08 -4.52", "O -3.48 -3.95 -2.45", "Si -1.55 1.48 -4.26"]}, "run_times": ["the ground state of a slab in VASP, in PBEsol and then r²SCAN and then HSE06, with its answer to a field (127 atoms): 1,483 s on 16 vCPUs (AMD EPYC).", "a core hole of a slab in VASP, in PBEsol and then r²SCAN and then HSE06, 3 runs (127 atoms): 592 to 715 s each on 16 vCPUs (Intel Xeon)."]}